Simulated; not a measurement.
{"formula": "CuGaZrSe3", "space_group": "Cmcm", "property": "refractive index and optical absorption", "method": {"name": "r²SCAN by independent particles, moved to HSE06's gap, without excitons, local fields, phonons or spin–orbit coupling", "program": "dft", "known_error": "In our tests on 54 crystals with direct gaps over 1.2 eV, it missed the refractive index measured below the gap by 3% on average, while Abbe numbers were about a quarter too high, and absorption near the edge was often only half the measured."}, "notes": ["The onsets share the error of HSE06's gap. In our tests on nine compounds of Cu with an early transition metal, HSE06 was usually too wide, by 0.3 eV on average, and in two such oxides of Ag it was within 0.25.", "The remaining notes are on the crystal's structure and ground state.", "r²SCAN puts Cu's and Ag's filled d levels too high, so such a compound's gap is typically 0.6 to 1.1 eV too narrow, and can close."], "caution": "Some of these results are doubtful; see the notes after them.", "structure": {"cell": {"a": 3.827, "b": 13.729, "c": 10.093}, "sites": [["Cu", "4c", 0, 0.4672, 0.25], ["Ga", "4c", 0, 0.7546, 0.25], ["Zr", "4a", 0, 0, 0], ["Se", "4c", 0, 0.0774, 0.25], ["Se", "8f", 0, 0.3658, 0.0568]], "relaxed_in": "r²SCAN", "starting_structure": "a calculated one from the Alexandria database"}, "values": {"refractive_index_at_long_wavelengths": 3.56, "electronic_permittivity": 12.7, "refractive_index_at_589_nm": 4.38, "refractive_index_at_589_nm_by_polarisation": {"along a": 4.5, "along b": 3.93, "along c": 4.67}, "birefringence_at_long_wavelengths": 0.346, "birefringence_at_589_nm": 0.746, "abbe_number": null, "onset_of_direct_absorption_at_1_per_μm_eV": 1.03, "onset_above_band_gap_eV": 0.11, "onset_of_direct_absorption_at_10_per_μm_eV": 2.03, "direct_absorption_at_589_nm_per_μm": 11, "efficiency_of_an_ideal_solar_cell_0.5_μm_thick_by_direct_absorption_percent": 27.5}, "ground_state": {"method": "r²SCAN", "program": "dft", "energy_above_hull_meV_per_atom": 135, "magnetic_order": "none"}, "notes_on_the_results": {"notes": ["Every transition is moved up by 0.36 eV, which makes the least direct gap 0.96 eV, as in HSE06. The band gap in HSE06 is 0.93 eV, and without phonons nothing is absorbed between the two.", "The transition across r²SCAN's least direct gap, at Γ, is weak: its Kane energy 2|p|²/m is 0.30 eV, as a mean over polarisations (0.00 along a, 0.00 along b and 0.90 along c). The first transition at that point whose mean Kane energy is 1 eV or more lies 0.30 eV higher.", "Some polarisation reaches 1 per μm at 1.01 eV, and at 1.20 eV all of them do, a spread of 0.18 eV. By axis, it is first reached at 1.01 eV along a, 1.20 eV along b and 1.03 eV along c.", "Up to 8 eV, the mean ε₂, smoothed by 0.1 eV, has peaks of 3.8 at 1.4 eV, 18 at 2.7 eV and 12 at 4.6 eV.", "Light of 589 nm lies above the direct gap, so the index there is the real part of a complex one, which we haven't tested and which can change fast with the wavelength. The mean index rises by 0.3247 from 656 to 486 nm, for an Abbe number of 10.4, which doesn't count, since the crystal absorbs at or near those wavelengths.", "Sunlight (AM1.5G) offers 51.9 mA/cm² above the band gap of 0.93 eV, of which a film 500 nm thick on a mirror, with no reflection at its front, absorbs 46.9. With only the radiative loss of a perfect absorber with that gap, a film's efficiency would be 27.5%."]}, "run_times": {"this_property": ["HSE06 single point with band energies (12 atoms, 81 k-points, bands at 6 k-points): 43 s on 16 vCPUs (AMD EPYC).", "HSE06 single point (12 atoms, 81 k-points): 29 s on 16 vCPUs (AMD EPYC).", "r²SCAN single point with independent-particle optics (12 atoms, 144 k-points, 153 bands, k·p interpolation between the k-points): 91 s on 4 vCPUs (AMD EPYC).", "r²SCAN single point with independent-particle optics (12 atoms, 144 k-points, 1 k-point for the optics, 28 empty bands): 29 s on 4 vCPUs (AMD EPYC).", "Together these used 27 vCPU-minutes."]}}